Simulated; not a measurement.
{"formula": "WCl4", "space_group": "C2/m", "property": "relaxed structure and ground state", "method": {"name": "B3LYP", "program": "dft", "in_general": "The crystal is relaxed with density functional theory in a plane-wave PAW code, using B3LYP, a hybrid functional that was fitted to molecules, with a fifth of exact exchange, with spin. DFT starts from a learned potential's guess (PET-MAD or PET-OMat) where that lies near the starting structure, and from the starting structure too where the guess goes far. A few collinear magnetic orders are tried wherever a moment survives, and the relaxation keeps the starting symmetry unless such an order lowers it. All this is at 0 K, for perfectly ordered crystals, without zero-point energy, spin–orbit coupling, a Hubbard U or long-range dispersion forces. Here r²SCAN relaxes each crystal first and searches its magnetic orders. B3LYP then relaxes it again on a coarser k-mesh, and its energy is corrected to the usual mesh by the change that r²SCAN shows between the two. In HSE06, where we tested it, that leaves an error of about 2 meV per atom in an insulator, and up to 20 in a metal. Where both functionals give a crystal no moments and a gap of over 0.15 eV, and r²SCAN shows that the coarser mesh displaces its structure, that is corrected in the same way."}, "caution": "Some of these results are doubtful; see the notes after them.", "structure": {"cell": {"a": 18.13, "b": 6.558, "c": 11.978, "beta": 131.51}, "sites": [["W", "4g", 0, 0.2019, 0], ["Cl", "4i", 0.1461, 0, 0.1447], ["Cl", "4i", 0.3788, 0, 0.8799], ["Cl", "8j", 0.0018, 0.238, 0.1928]], "relaxed_in": "B3LYP", "starting_structure": "a calculated one from the Materials Project", "before_relaxation": {"space_group": "C2/m", "cell": {"a": 12.186, "b": 6.467, "c": 8.289, "beta": 130.82}, "sites": [["W", "4g", 0, 0.2036, 0], ["Cl", "4i", 0.212, 0, 0.1833], ["Cl", "4i", 0.3233, 0, 0.8472], ["Cl", "8j", 0.0216, 0.2383, 0.295]]}}, "values": {"volume_Å3_per_atom": 53.32, "density_g_per_cm3": 2.03, "formation_energy_eV_per_atom": -0.945, "band_gap_eV": 1.79, "least_direct_gap_eV": 1.86, "magnetic_order": "none"}, "notes_on_the_results": {"notes": ["Relaxed WCl₄: space group C2/m, which is within 0.1 Å of space group Immm, 10 atoms in the primitive cell, 53.32 Å³ per atom, 2.03 g/cm³", "Neighbours: W has 6 Cl (2 at 2.30, 2 at 2.38 and 2 at 2.56 Å) and 1 W at 2.65 Å [WCl₆ octahedron, uneven bonds, angles 80 to 113°]. Cl1 has 2 W at 2.38 Å (67° apart). Cl2 has 2 W at 2.56 Å (100° apart). Cl3 has 1 W at 2.30 Å.", "The strongest bonds, judged by their lengths, form chains, and the shortest contact between those is Cl–Cl at 6.29 Å.", "Formation energy: −0.945 eV per atom, from bcc W (space group Im-3m) and Cl₂ molecules.", "Magnetism: no moments. No lower state with moments came from a search in r²SCAN, or from a start with high spins in B3LYP.", "r²SCAN had relaxed the crystal to 24.79 Å³ per atom.", "Band gap (B3LYP): 1.79 eV, indirect, from the zone-boundary point k = (0.5, 0.5, 0) to the zone-boundary point k = (1, 0, 0). The least direct gap is 1.86 eV, at a point near k = (0, 0.61, 0). On this structure r²SCAN's gap is 0.64 eV, and its least direct gap is 0.70 eV. Here k is in the reciprocal axes of the conventional cell."], "on_the_method": {"caveats": ["Its layers, chains or molecules are all but unbound in this functional, so its volume probably depends on where the relaxation stopped."]}}, "run_times": {"this_calculation": ["r²SCAN single point, 6 runs (10 atoms): from 7 s (45 k-points, light settings) to 23 s (45 k-points, spin-polarised) on 4 vCPUs (AMD EPYC), summing to 80 s.", "r²SCAN relaxation, 2 runs (10 atoms): 12 s (144 k-points, 2 steps) and 35 s (100 k-points, 11 steps) on 16 vCPUs (AMD EPYC).", "B3LYP single point, 2 runs (10 atoms, 45 k-points): 30 s (spin-polarised) and 40 s on 16 vCPUs (AMD EPYC).", "B3LYP single point (10 atoms, 36 k-points): 15 s on 32 vCPUs (AMD EPYC).", "B3LYP single point, 2 runs (10 atoms, 45 k-points): 72 s and 3.4 min (spin-polarised) on 16 vCPUs (AMD EPYC).", "PBEsol+U single point (10 atoms, 16 k-points, spin-polarised): 5 s on 4 vCPUs (AMD EPYC).", "PBEsol+U search for the lowest filling of the orbitals (10 atoms, 16 k-points, spin-polarised, light settings): 63 s on 4 vCPUs (AMD EPYC).", "PBEsol+U single point, 3 runs (10 atoms, 16 k-points, spin-polarised): 8 to 48 s each on 4 vCPUs (AMD EPYC), summing to 65 s.", "B3LYP relaxation, 2 runs (10 atoms): 46 s (24 k-points, 2 steps) and 8.6 min (45 k-points, 21 steps) on 16 vCPUs.", "r²SCAN single point with band energies, 2 runs (10 atoms, 45 k-points): 7 s (bands at 32 k-points) and 9 s (bands at 89 k-points) on 16 vCPUs (AMD EPYC).", "B3LYP single point with band energies (10 atoms, 36 k-points, bands at 3 k-points): 29 s on 32 vCPUs (AMD EPYC).", "Together these used 4.9 vCPU-hours."]}}